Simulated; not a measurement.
{"formula": "CdZnSe2", "space_group": "R3m", "property": "large polarons", "method": {"name": "r²SCAN+rVV10, by Fröhlich's model and Feynman's solution of it, from the band masses, the Born charges and the vibrations at Γ, with the response to a field in r²SCAN", "program": "dft", "known_error": "In our tests on six simple semiconductors and halides, the electrons' coupling lay within 20% of the value that follows from measurements in five (listed by Devreese, arXiv:cond-mat/0004497) and was half of it in CuCl (whose measured phonon we took from memory), and holes, edges of d or f bands and compounds of Pb, Bi or Po weren't tested."}, "notes": ["Spin–orbit coupling is left out. Where an edge is made of the levels of Se, other than s levels, it can change that carrier's mass severalfold, and the other values change with the mass.", "Masses are in electron masses, at the polar phonons' energy from each band edge, and α is the Fröhlich coupling. The model leaves out short-range forces, which can trap a carrier whatever its α.", "The remaining notes are on the crystal's structure and ground state.", "The gap in r²SCAN+rVV10 is typically 20 to 30% too narrow, by our tests."], "caution": "Some of these results are doubtful; see the notes after them.", "structure": {"cell": {"a": 4.135, "c": 20.51}, "sites": [["Cd", "3a", 0, 0, 0], ["Zn", "3a", 0, 0, 0.4974], ["Se", "3a", 0, 0, 0.1282], ["Se", "3a", 0, 0, 0.6161]], "relaxed_in": "r²SCAN+rVV10", "starting_structure": "a calculated one from the Materials Project"}, "values": {"electron_frohlich_coupling": 0.375, "electron_polaron_binding_meV": 10, "electron_polaron_mass_m_e": 0.11, "hole_frohlich_coupling": 0.879, "hole_polaron_binding_meV": 25, "hole_polaron_mass_m_e": 0.7, "mean_longitudinal_polar_phonon_meV": 28}, "ground_state": {"method": "r²SCAN+rVV10", "program": "dft", "energy_above_hull_meV_per_atom": 27, "magnetic_order": "none"}, "notes_on_the_results": {"notes": ["ε∞ is 6.54 and ε₀ is 9.85, and 1/ε∞ − 1/ε₀, as a mean over directions, is 0.0513. The longitudinal polar modes that screen most lie at about 28 meV.", "Electrons, at Γ: the conductivity mass is 0.11, and α uses ⟨√m⟩² = 0.11. Summed over the polar modes, α is 0.37, and with a mean phonon of 28 meV the length √(ħ/2mω) is 35.9 Å. The polaron is bound by 10.4 meV, and its mass is 0.11.", "Holes, at Γ: the conductivity mass is 0.59, and α uses ⟨√m⟩² = 0.60, over 2 bands. Summed over the polar modes, α is 0.88, and with a mean phonon of 28 meV the length √(ħ/2mω) is 15.2 Å. The polaron is bound by 24.6 meV, and its mass is 0.70. With the band's anisotropy, the coupling is taken to add to the polaron's mass as α = 1.00 would in a round band. By direction and band, the masses run from about 0.11 to 3.0 or more, so one mass stands for them only roughly.", "With so narrow a calculated gap, ε∞ and a light band's mass can be far off, and the polarons' values with them.", "The remaining notes are on the crystal's structure and ground state.", "Another structure of this formula, one built by analogy in space group I-42d, lies 23 meV per atom below the crystal."]}, "run_times": {"this_property": ["r²SCAN+rVV10 finite-difference Γ-point phonons with their ground state (4 atoms, 256 k-points): 21 s on 16 vCPUs (AMD EPYC).", "r²SCAN DFPT permittivity and Born charges with their ground state (4 atoms, 256 k-points, 864-point k-mesh for the density and further k-points of its own for the field's response): 67 s on 4 vCPUs (AMD EPYC).", "r²SCAN+rVV10 single point with band energies (4 atoms, 108 k-points, bands at 56 k-points): 8 s on 4 vCPUs (AMD EPYC).", "Together these used 11 vCPU-minutes."]}}